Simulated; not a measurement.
{"film": "amorphous In–Ga–Zn oxide (In:Ga:Zn = 1:1:2)", "defect": "one Cl in place of an O", "series": "Cl atoms in place of O in amorphous In–Ga–Zn oxide (In:Ga:Zn = 1:1:2), from site to site", "method": "Plane-wave PAW DFT in our DFT code, at the one k-point (¼, ¼, ¼) and at the film's own fixed lattice. r²SCAN found the structures, with the middle of a smooth cutoff at 330 eV in the searches and then at 540 eV. HSE06, DD-PBE0 and HISS are single points at those structures, at 510 eV. DD-PBE0 has 1/ε∞ = 0.28 of exact exchange, by the film's calculated ε∞, and HISS is a double range-separated hybrid. An even number of electrons was relaxed without spin, and then tested for a lower magnetic state in r²SCAN, but not in the hybrids. \"HSE06, relaxed\" is no single point, but has each structure converged again in HSE06. At each charge DFT relaxed starting structures about the site. Where a first round of those gave a form of the wanted sort, with an even number of electrons, a learned potential proposed more. The lowest form of that sort was taken, which needn't be the lowest in the cell. Where hops were searched, it then settled, step by step, into any lower minimum that it reaches with its charge kept, either over less than 0.2 eV or, if that minimum is no hop away, by a way no higher than its lowest hop. The film wasn't annealed about it. At +1 it's the ion Cl⁻ at the chosen O's site, or within 2.5 Å of it. At −1, r²SCAN searched for a form that traps two further electrons on metals, of which one lies within 4.2 Å of that site or of the ion. Where there is none, or the level (+1/−1) lies over the conduction edge, it's a shallow donor as far as this search shows, and any such trap is at most metastable. Its starts had the ion at or beside its site, so that form and level are for an ion that has had no time to diffuse away. Parting into a neutral vacancy and a distant ion is often lower, and is estimated apart, where both were calculated. That adds the vacancy's formation energy to that of the added ion that is its cell's lowest in r²SCAN, with no interaction or barrier. Charge 0 wasn't searched, since all three traps of one electron that we tested gave it to the band in a larger cell. A formation energy has the Fermi level at the same method's conduction edge, counts Cl from ½Cl₂ and O from ½O₂ at rest, and has Kumagai and Oba's correction for a charge's images. A level (q/q′) is the Fermi level at which those charges' lowest forms tie. Unless they say otherwise, levels are counted from the same method's conduction edge in the perfect cell, with its atoms at rest, so a positive one is in the band. The valence edge is that cell's highest filled level, and a level under it means that the holes would rather be in the band. Two charges' forms may lie at different places, and what is calculated from both then includes the energy of that move. The edges are from a 2×2×2 mesh through Γ. Electrons that spread over more than a quarter of the atoms are the band's, and give no value. Atoms' charges and spins, lengths and harmonic wavenumbers are r²SCAN's, the last with all but the defect's own atoms held. A free energy adds the ideal gases, those atoms' modes and an O₂'s spin states, less the chosen O's three modes for each O of the film that those atoms include or replace, and no other change in the film's vibrations or edges. To see whether the glass itself had relaxed, each of r²SCAN's forms was undone and relaxed, which can miss a gain. A form one hop away wasn't, and may include one. It's the end of a hop that was recorded, and others may end lower. In, Ga and Zn count as bonded to O, F or N within 2.65, 2.35 and 2.5 Å, and to Cl within 0.35 more. Two anions are bonded within 2.1 Å, or 2.3 with Cl. A metal's count of O leaves out an added O₂. Its bond to O is broken or made if it passes that length by 0.15 Å on both sides. Coordinates are in Å from the middle of the defect's anions, or from the O that has most of a lone hole, as are a form's distances to the chosen site and to other forms. The film's change leaves out any atom that is added or taken out, with its bonds.", "film's_making": "The film is modelled by 8 cubic, periodic and stoichiometric cells of 162 atoms, with no surface and no hydrogen of their own. A learned potential cooled each from a melt, at 30 K/ps from 1,900 to 700 K, at no pressure. Most compositions were cooled more slowly, but those like this one then tend to crystallise. r²SCAN relaxed the cells to zero pressure, though a cube keeps a shear stress of about 1 GPa, and aged them: it put a vacancy (neutral, and +2) or a proton at each O, or a hydride beside each metal atom, relaxed, undid that and relaxed again, and kept any form that was over 0.04 eV lower with no O–O or metal–metal bond. A wider search can still find lower ones. A sputtered or ALD film isn't made so, and its structure may differ.", "known_errors": "At 30 sites of ten such defects in three compositions, r²SCAN's search was repeated with up to twice the starts and other random shakes. Of their 55 forms, 51 kept their energy within 0.05 eV. The other four differed by 0.3 to 0.5 eV (20 to 35% of r²SCAN's mean gap), two each way, so a search can miss a lower form. The two that fell were among the five traps beside F or Cl, so the level (+1/−1) may well be too high, there by 0.15 eV. In cells four times as large, relaxed again in r²SCAN at the lower cutoff and with no new search, 55 formation energies moved by 0.13 eV, and 39 levels by 0.12 (root mean squares; both about 9% of that gap). Those of charged added O, of two holes and of two trapped electrons moved by up to 0.5. At the same structures, 16 r²SCAN levels differed in VASP by 0.04 eV, and 47 formation energies by 0.08 (root mean squares; 3 and 6% of that gap). At 15 sites this defect's formation energy at +1 was higher there, by 0.13 eV (9%) on average, for a reason that we haven't traced. From each method's conduction edge, 27 two-electron levels of added O, and of N, F or Cl in an O's place, lay on average 0.60 eV higher in r²SCAN than in the RPA with G₀W₀'s edge, and 0.42 higher in HSE06 (20 and 14% of G₀W₀'s gap). DD-PBE0's and HISS's differed from the RPA's by 2 and 4% of it (root mean squares).", "lab_check": "No energy or level of this defect in an amorphous film was compared with a measurement, so those and their trends with composition are unchecked. In crystals, the enthalpies of making ZnCl₂, GaCl₃ and InCl₃ from their metals' oxides and Cl₂, with O₂ given off, were compared with measured ones, at 298 K and with r²SCAN's harmonic modes. HSE06's were 0.06 eV off for each Cl (a root mean square; 25% of these small enthalpies), within our bar of 0.2 eV, r²SCAN's 28%, DD-PBE0's 24% and HISS's 9%. HSE06's changes between metals were off by 12% of the measured changes, within our bar of 50%. None has dispersion, which would lower these open crystals, so errors may cancel there. HSE06's gap of amorphous InGaZnO₄ is 21% under measured ones, and DD-PBE0's and HISS's are 8 to 9% over.", "cell": {"atoms": "In18 Ga18 Zn36 O90", "side_Å": 12.8, "film's_density_g/cm³": 5.67}, "site": "cell 6, site 116 (InZn3), an O that was chosen at random, apart from its cell's others", "that_O_in_the_perfect_film": {"its_metals_(and_how_many_O_each_has)": "Zn at 1.93 Å (4 O), Zn at 2.01 Å (5 O), In at 2.08 Å (5 O), Zn at 2.11 Å (4 O)", "Bader_charge_e": -1.27, "electron's_potential_energy_over_the_mean_at_O_eV": 0.13, "atoms_within_3.5_Å_of_it_xyz": "O 0.00 0.00 0.00; Zn 1.20 -1.05 1.09; Zn 0.71 1.53 -1.10; In -1.51 -1.25 -0.69; Zn -0.95 1.10 1.53; O -0.23 2.65 0.51; O 0.13 0.05 2.80; O -2.36 0.49 -1.57; O 2.66 0.14 1.49; O -0.34 -2.24 -2.07; O 0.63 0.61 -3.03; O 1.20 -2.86 1.36; O -2.98 -1.36 0.84"}, "cell's_gap_eV": {"r²SCAN": 1.37, "HSE06": 2.51, "DD-PBE0": 3.5, "HISS": 3.43, "HSE06, relaxed": 2.55}, "calculated_static_permittivity_in_the_correction": 11.5, "charges": [{"charge": "+1", "starting_structures": "26", "it_is": "a chloride ion", "its_anions": [{"atom": "Cl", "its_metals_(and_how_many_O_each_has)": "Zn at 2.32 Å (4 O), In at 2.53 Å (4 O), Zn at 2.72 Å (3 O)", "Bader_charge_e": -0.63}], "from_the_chosen_site_Å": 0.67, "film's_change": {"furthest_move": "Zn by 1.57 Å", "move_over_0.5_Å": "5 Zn and 2 O", "bonds_broken": "1 In–O and 7 Zn–O", "bonds_made": "6 Zn–O"}, "atoms_within_3.5_Å_xyz": "Cl 0.00 0.00 0.00; Zn 0.16 1.95 -1.25; In -2.20 -1.16 -0.50; Zn 2.01 -1.35 1.24; O 2.35 0.42 1.75; O -1.00 -2.02 -2.00; O -0.60 0.53 2.99; O -1.00 2.86 0.64; O 0.75 -2.67 1.39; Zn -1.75 1.64 2.00; O -0.03 0.94 -3.06; O -2.84 0.70 -1.37; Zn 0.23 -0.94 -3.20; Zn 3.04 1.38 0.27; O 2.06 2.46 -1.13; Ga 1.21 1.00 3.07", "its_own_atoms'_wavenumbers_cm⁻¹": [249, 238, 126], "formation_energy_eV": {"r²SCAN": 0.78, "HSE06": 1.14, "DD-PBE0": 1.54, "HISS": 1.55, "HSE06, relaxed": 1.17}, "of_which_the_images'_correction_in_r²SCAN_eV": 0.14, "to_add_for_a_free_energy_eV": {"against": "1 bar of Cl₂ and 0.2 bar of O₂"}}, {"charge": "−1", "starting_structures": "38, of which 25 shared their charge with a band, or had no bond to hold it", "it_is": "a chloride ion, with two electrons trapped near it", "its_anions": [{"atom": "Cl", "its_metals_(and_how_many_O_each_has)": "Zn at 2.49 Å (3 O), Zn at 2.52 Å (4 O), Zn at 2.63 Å (4 O), In at 2.83 Å (5 O)", "Bader_charge_e": -0.69}], "trapped_electrons": {"of_the_highest_filled_level": "In with 3 O has 24% (and gains 0.87 e), Zn with 3 O has 13% (and gains 0.25 e)", "closest_of_those_metals": "In–Zn at 2.63 Å, against 3.25 in the perfect film"}, "from_the_chosen_site_Å": 2.76, "film's_change": {"furthest_move": "Zn by 0.63 Å", "move_over_0.5_Å": "2 Zn and 1 In", "bonds_broken": "2 Zn–O", "bonds_made": "2 Zn–O"}, "atoms_within_3.5_Å_xyz": "Cl 0.00 0.00 0.00; Zn -1.25 -0.24 2.13; Zn 1.24 1.76 1.31; Zn -1.42 -0.39 -2.18; O 0.07 -1.70 -2.26; In 1.33 -2.39 -0.71; O 0.13 1.02 2.67; Zn -1.59 2.54 -0.14; O -1.81 1.49 -1.90; O 0.30 3.04 -0.04; O 2.94 0.99 0.61; O 2.03 -2.10 1.21; O -2.69 -1.37 -0.99; O 2.24 1.15 -2.25", "its_own_atoms'_wavenumbers_cm⁻¹": [256, 165, 163], "trapped_electrons'_Kohn–Sham_level_from_the_conduction_edge_eV": {"r²SCAN": -0.34, "HSE06": -1.01, "DD-PBE0": -1.89, "HISS": -1.54, "HSE06, relaxed": -1.05}, "formation_energy_eV": {"r²SCAN": 2.03, "HSE06": 1.92, "DD-PBE0": 1.51, "HISS": 1.79, "HSE06, relaxed": 1.89}, "of_which_the_images'_correction_in_r²SCAN_eV": 0.12, "to_add_for_a_free_energy_eV": {"against": "1 bar of Cl₂ and 0.2 bar of O₂"}}], "between_the_charges'_forms_in_r²SCAN_Å": {"+1 and −1": 2.1}, "levels_from_the_conduction_edge_eV": {"(+1/−1)": {"r²SCAN": 0.62, "HSE06": 0.39, "DD-PBE0": -0.02, "HISS": 0.12, "HSE06, relaxed": 0.36}}, "stablest_of_these_charges_at_the_conduction_edge,_before_any_hop": {"r²SCAN": "+1", "HSE06": "+1", "DD-PBE0": "−1", "HISS": "+1", "HSE06, relaxed": "+1"}, "those_methods_agree_on_it": false, "formation_energy_of_this_site's_bare_vacancy,_before_any_settling_elsewhere,_by_charge_eV": {"+2": {"r²SCAN": 3.1, "HSE06": 3.49, "DD-PBE0": 4.42, "HISS": 4.69, "HSE06, relaxed": 3.52}, "0": {"r²SCAN": 2.9, "HSE06": 2.65, "DD-PBE0": 2.71, "HISS": 3.01, "HSE06, relaxed": 2.65}}, "energy_of_filling_it_from_½Cl₂,_with_electrons_at_the_conduction_edge_eV": {"from charge 0 to +1": {"r²SCAN": -2.11, "HSE06": -1.51, "DD-PBE0": -1.16, "HISS": -1.46, "HSE06, relaxed": -1.48}, "from charge +2 to +1": {"r²SCAN": -2.31, "HSE06": -2.35, "DD-PBE0": -2.88, "HISS": -3.14, "HSE06, relaxed": -2.36}}, "if_it_parts_into_that_vacancy_and_a_distant_ion": {"added_ions_compared_in_this_cell": 1, "formation_energy_of_the_lowest_at_−1_eV": {"r²SCAN": -0.94, "HSE06": -0.79, "DD-PBE0": -1.26, "HISS": -1.33, "HSE06, relaxed": -0.82}, "its_sum_with_the_neutral_vacancy's_eV": {"r²SCAN": 1.96, "HSE06": 1.86, "DD-PBE0": 1.45, "HISS": 1.69, "HSE06, relaxed": 1.83}, "that_sum_over_the_searched_form_at_−1_eV": {"r²SCAN": -0.08, "HSE06": -0.06, "DD-PBE0": -0.07, "HISS": -0.1, "HSE06, relaxed": -0.06}, "level_(+1/−1)_with_that_sum,_from_the_conduction_edge_eV": {"r²SCAN": 0.59, "HSE06": 0.36, "DD-PBE0": -0.05, "HISS": 0.07, "HSE06, relaxed": 0.33}}, "repeats": [{"method": "r²SCAN in VASP 6.6.1, with its usual PAW potentials (In_d, Ga_d, Zn, O and Cl), at 600 eV and at the same k-point and structures. Where a filled level lies within 0.5 eV of the conduction edge, the lower of a singlet and a triplet is taken. A charged cell's PBEsol start warns of BRMIX, as it begins from neutral atoms. The gases, the alignment, the gap and the edge are VASP's own, the last two from a run at Γ alone.", "cell's_gap_eV": 1.33, "formation_energy_by_charge_eV": {"+1": 0.9, "−1": 2.09}, "level_(+1/−1)_from_the_conduction_edge_eV": 0.6}], "notes": ["At charge +1, this is the form into which it settled while its hops were searched, 0.21 eV under the first search's lowest in r²SCAN. ", "At charge −1, in r²SCAN, the highest filled level lies within 0.55 eV of the conduction edge, so in a larger cell the band may take its electrons.", "At charge −1 the ion lies 2.8 Å from its site, so that form may be better seen as an added ion near a neutral vacancy.", "At charge +1, the film doesn't go back once the defect is undone, but in r²SCAN stays 0.17 eV over where it began.", "In r²SCAN, HSE06, HISS and relaxed HSE06 it's a shallow donor here, unless the ion can leave its site behind, and this form at −1 is at most metastable."], "note_on_the_runs": "A run of rough relaxations has up to four, with the time of all and the steps of the longest.", "run_times": ["rough r²SCAN relaxations of a search, in our DFT code, 34 runs (162 atoms): 156 to 4,144 s each on 4 vCPUs (AMD EPYC, Intel Xeon).", "relaxations with a learned potential, and not DFT (162 atoms): 6 s on one shared H100.", "r²SCAN relaxation and single point, in our DFT code, 4 runs (162 atoms): 154 to 218 s each on 8 vCPUs (AMD EPYC).", "single points in HSE06, DD-PBE0, HISS, with the search for lower states, in our DFT code, 3 runs (162 atoms): 39 to 45 s each on one H100.", "HSE06 relaxation and single point, in our DFT code, 3 runs (162 atoms): 24 to 25 s each on one H100.", "r²SCAN force constants by finite differences, in our DFT code, 4 runs (162 atoms): 184 to 627 s each on 8 vCPUs (AMD EPYC, Intel Xeon).", "the molecule Cl₂ in each method, with its modes, in our DFT code (2 atoms): 194 s on 8 vCPUs (Intel Xeon).", "the molecule O₂ in each method, in our DFT code (2 atoms): 54 s on one H200.", "rough r²SCAN relaxations of a search, in our DFT code (162 atoms): 96 s on 8 vCPUs (Intel Xeon).", "r²SCAN relaxation and single point, in our DFT code (162 atoms): 12 s on one H200.", "single points in HSE06, DD-PBE0, HISS, with the search for lower states, in our DFT code (162 atoms): 47 s on one H200.", "HSE06 relaxation and single point, in our DFT code (162 atoms): 20 s on one H200.", "single points in r²SCAN, HSE06, DD-PBE0, HISS, with the search for lower states, in our DFT code (162 atoms): 113 s on one H200.", "single points in HSE06, with the search for lower states, in our DFT code (162 atoms): 34 s on one H200."]}